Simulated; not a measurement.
{"formula": "C6H9ClN2O6S", "space_group": "P2_1", "property": "Bader charges", "method": {"name": "r²SCAN+rVV10, with Bader's analysis of the density", "program": "our DFT code", "known_error": "In our tests on over 100 crystals, our DFT code's and VASP's mean charges of an element differed by 0.01 e in the median, and by about 0.3 e at most, in perchlorates, where our DFT code's match a calculation with all the electrons."}, "notes": ["Sites are numbered by element in the order of the structure's list, and are given only where an element's atoms differ by 0.05 e or more.", "A Bader charge is not an oxidation state: in a salt it's usually smaller, and in an alloy it also counts how the atoms share the space.", "Our own script averages the atoms' charges, and gives any maximum of the density on a bond between two like atoms of a non-metal or metalloid to those atoms.", "The remaining notes are on the crystal's structure and ground state.", "In a crystal of molecules, the gap in r²SCAN+rVV10 was typically 35 to 45% narrower than by G₀W₀ in our tests."], "structure": {"cell": {"a": 4.805, "b": 10.358, "c": 9.669, "beta": 94.26}, "sites": [["C", "2a", 0.0015, 0, 0.4771], ["C", "2a", 0.0703, 0.0321, 0.3446], ["C", "2a", 0.0669, 0.6338, 0.7232], ["C", "2a", 0.2013, 0.5708, 0.4615], ["C", "2a", 0.2731, 0.7043, 0.6638], ["C", "2a", 0.3407, 0.6726, 0.5309], ["H", "2a", 0.0574, 0.2637, 0.1318], ["H", "2a", 0.1096, 0.1258, 0.8041], ["H", "2a", 0.105, 0.9211, 0.5329], ["H", "2a", 0.1734, 0.1127, 0.1093], ["H", "2a", 0.1574, 0.6495, 0.9348], ["H", "2a", 0.1785, 0.7228, 0.1923], ["H", "2a", 0.2285, 0.9781, 0.2954], ["H", "2a", 0.3777, 0.783, 0.7203], ["H", "2a", 0.5014, 0.7258, 0.482], ["O", "2a", 0.1063, 0.3882, 0.9313], ["O", "2a", 0.1622, 0.4048, 0.2622], ["O", "2a", 0.4343, 0.0554, 0.7231], ["O", "2a", 0.4642, 0.8073, 0.9709], ["O", "2a", 0.4716, 0.3426, 0.787], ["O", "2a", 0.4939, 0.0213, 0.059], ["N", "2a", -0.007, 0.6672, 0.8627], ["N", "2a", 0.1002, 0.6313, 0.1856], ["S", "2a", 0.2736, 0.5321, 0.2895], ["Cl", "2a", 0.4057, 0.3891, 0.9222]], "relaxed_in": "r²SCAN+rVV10", "starting_structure": "a measured one from the Crystallography Open Database"}, "values": {"mean_charges_e": {"C": 0.01, "H": 0.33, "O": -1.17, "N": -1.29, "S": 3.22, "Cl": 3.33}, "charges_of_unlike_sites_e": {"C1": 0.02, "C2": 0.02, "C3": 0.25, "C4": -0.2, "C5": 0.01, "C6": -0.01, "H1": 0.52, "H2": 0.5, "H3": 0.1, "H4": 0.51, "H5": 0.51, "H6": 0.48, "H7": 0.12, "H8": 0.13, "H9": 0.1, "O1": -1.06, "O2": -1.4, "O3": -1.39, "O4": -1.07, "O5": -1.06, "O6": -1.05, "N1": -1.16, "N2": -1.43}, "mean_basin_volumes_Å3": {"C": 10.7, "H": 4.1, "O": 16.1, "N": 13.9, "S": 5.6, "Cl": 5.3}}, "ground_state": {"method": "r²SCAN+rVV10", "program": "our DFT code", "energy_above_hull_meV_per_atom": 514, "magnetic_order": "none"}, "notes_on_the_results": {"notes": ["The remaining notes are on the crystal's structure and ground state.", "Its volume ends 5% smaller than in the measured structure from which it began. The calculation leaves out thermal and zero-point expansion."]}, "run_times": {"this_property": ["Our DFT code, r²SCAN+rVV10 single point with Bader charges (50 atoms, 84 k-points): 37 s on 16 vCPUs (Intel Xeon)."]}}